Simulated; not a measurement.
{"formula": "Na2AuSb", "space_group": "Cmcm", "property": "phonon spectrum", "method": {"name": "harmonic phonons by finite displacements in r²SCAN+rVV10", "program": "The DFT code for the forces and phonopy 4.13 for the interpolation, with our own scripts for the force constants and sums", "known_error": "In our tests of r²SCAN on insulators without moments, the highest optical frequency at Γ, without any longitudinal shift, was typically 1.3% from the measured one (91 crystals) and the entropy at 298 K 1.2% (62), with nine in ten within about 6 and 4%, but one soft polar mode was 30% too low."}, "notes": ["The force constants are from frozen waves at 6 distinct wavevectors, on a superlattice that is at least 11 Å across.", "The LO–TO splitting is from Born charges and ε∞ found by perturbation theory with r²SCAN.", "The optical frequencies at Γ are without the shift of the longitudinal modes.", "The sums over the modes are given whether or not the crystal survives to each temperature, and leave out anharmonicity and thermal expansion.", "An instability between the calculated wavevectors could be missed, as could a weak one to a uniform strain.", "The Debye temperature is that of a Debye spectrum with the same mean frequency, and can lie far from the usual one, which rests on the sound waves.", "Wavevectors q are in the reciprocal axes of the conventional cell.", "The values leave out spin–orbit coupling.", "The remaining notes are on the crystal's structure and ground state.", "Without spin–orbit coupling, a narrow gap in r²SCAN+rVV10 of a compound of Sb, Te, Hg or Tl can be too wide as well as too narrow.", "With spin–orbit coupling a gap in r²SCAN+rVV10 is usually too narrow, so it needn't be nearer the real one than the gap without."], "caution": "Some of these results are doubtful; see the notes after them.", "values": {"has_imaginary_modes": false, "highest_frequency_cm-1": 212, "optical_frequencies_at_gamma_cm-1": [42, 49, 58, 72, 82, 92, 94, 98, 103, 104, 105, 114, 138, 146, 148, 164, 168, 177, 180, 204, 205], "highest_longitudinal_frequency_at_gamma_cm-1": 211, "frequencies_at_zone_boundary_cm-1": {"q = (1, 0, 0)": [30, 30, 40, 40, 42, 52, 76, 83, 85, 87, 95, 106, 113, 131, 131, 133, 156, 156, 162, 164, 169, 188, 194, 212], "q = (0, 0, 1/2)": [30, 30, 39, 39, 65, 65, 65, 65, 93, 93, 94, 94, 121, 121, 128, 128, 140, 140, 165, 165, 184, 184, 206, 206], "q = (1/2, 1/2, 0)": [31, 34, 39, 41, 56, 68, 74, 81, 89, 94, 94, 95, 117, 118, 119, 138, 152, 156, 158, 159, 175, 194, 198, 202], "q = (1/2, 1/2, 1/2)": [38, 38, 39, 39, 58, 58, 76, 76, 90, 90, 104, 104, 118, 118, 129, 129, 135, 135, 167, 167, 186, 186, 202, 202], "q = (1, 0, 1/2)": [38, 38, 43, 43, 63, 63, 68, 68, 99, 99, 102, 102, 121, 121, 123, 123, 143, 143, 168, 168, 181, 181, 197, 197]}, "dispersion_cm-1": {"(ζ, 0, 0)": {"ζ = 0": [0, 0, 0, 42, 49, 60, 72, 82, 92, 94, 98, 103, 104, 105, 122, 138, 146, 148, 164, 168, 177, 201, 204, 205], "ζ = 1/4*": [10, 11, 26, 42, 49, 66, 72, 83, 89, 93, 98, 100, 103, 113, 124, 136, 148, 150, 163, 163, 181, 194, 203, 210], "ζ = 1/2*": [20, 21, 37, 42, 50, 62, 82, 84, 89, 92, 93, 94, 108, 121, 128, 133, 152, 153, 158, 160, 184, 187, 198, 212], "ζ = 3/4*": [27, 28, 39, 42, 48, 51, 80, 85, 85, 88, 95, 102, 112, 128, 131, 132, 155, 157, 158, 159, 176, 190, 194, 212], "ζ = 1": [30, 30, 40, 40, 42, 52, 76, 83, 85, 87, 95, 106, 113, 131, 131, 133, 156, 156, 162, 164, 169, 188, 194, 212]}, "(0, ζ, 0)": {"ζ = 0": [0, 0, 0, 42, 49, 58, 72, 83, 92, 94, 103, 104, 105, 114, 120, 138, 146, 148, 164, 170, 177, 180, 205, 211], "ζ = 1/4": [13, 21, 30, 41, 51, 56, 77, 85, 89, 90, 101, 108, 110, 112, 115, 141, 145, 152, 163, 174, 174, 179, 201, 211], "ζ = 1/2*": [17, 32, 39, 42, 49, 55, 82, 85, 89, 89, 91, 108, 109, 119, 121, 141, 148, 156, 161, 166, 178, 184, 197, 206], "ζ = 3/4*": [31, 33, 36, 40, 45, 54, 78, 85, 85, 88, 94, 106, 109, 127, 134, 134, 154, 158, 158, 162, 172, 188, 199, 205], "ζ = 1": [30, 30, 40, 40, 42, 52, 76, 83, 85, 87, 95, 106, 113, 131, 131, 133, 156, 156, 162, 164, 169, 188, 194, 212]}, "(0, 0, ζ)": {"ζ = 0": [0, 0, 0, 42, 49, 58, 72, 82, 92, 98, 100, 103, 104, 105, 114, 138, 148, 160, 164, 168, 177, 180, 204, 205], "ζ = 1/8*": [9, 13, 21, 41, 49, 58, 72, 81, 91, 95, 101, 103, 107, 110, 112, 136, 148, 159, 161, 168, 178, 181, 204, 205], "ζ = 1/4*": [17, 24, 39, 39, 48, 60, 71, 78, 89, 91, 99, 107, 108, 111, 118, 131, 148, 154, 160, 168, 180, 183, 205, 206], "ζ = 3/8*": [24, 33, 35, 44, 54, 62, 68, 73, 90, 91, 96, 100, 116, 117, 126, 126, 144, 145, 162, 167, 182, 184, 206, 206], "ζ = 1/2": [30, 30, 39, 39, 65, 65, 65, 65, 93, 93, 94, 94, 121, 121, 128, 128, 140, 140, 165, 165, 184, 184, 206, 206]}}, "density_of_states": {"bin_width_cm-1": 20, "percent_of_modes": [1, 12, 9, 8, 15, 11, 11, 9, 8, 9, 6]}, "mean_frequency_cm-1": 111, "mean_frequency_by_element_cm-1": {"Na": 134, "Au": 68, "Sb": 110}, "debye_temperature_of_the_mean_frequency_K": 214, "widest_gap_cm-1": 0, "zero_point_energy_meV_per_atom": 20.7, "vibrational_free_energy_meV_per_atom": {"50 K": 19, "100 K": 12, "200 K": -17, "298 K": -58, "600 K": -227, "1000 K": -511}, "vibrational_entropy_J_per_K_mol_atoms": {"50 K": 8.5, "100 K": 19.8, "200 K": 34.9, "298 K": 44.5, "600 K": 61.6, "1000 K": 74.3}, "isochoric_heat_capacity_J_per_K_mol_atoms": {"50 K": 12.3, "100 K": 19.8, "200 K": 23.4, "298 K": 24.2, "600 K": 24.8, "1000 K": 24.9}, "isochoric_specific_heat_at_298_K_J_per_g_K": 0.266, "mean_on_site_force_constant_N_per_m": {"Na": 27, "Au": 82, "Sb": 105}, "rms_displacement_along_one_axis_at_298_K_Å": null, "rms_displacement_along_one_axis_at_0_K_Å": null, "rms_displacement_by_axis_at_298_K_Å": null}, "structure": {"cell": {"a": 9.181, "b": 7.519, "c": 5.82}, "sites": [["Na", "8g", 0.1784, 0.3365, 0.25], ["Au", "4a", 0, 0, 0], ["Sb", "4c", 0, 0.7019, 0.25]], "relaxed_in": "r²SCAN+rVV10", "starting_structure": "a measured one from the Crystallography Open Database"}, "ground_state": {"method": "r²SCAN+rVV10", "program": "dft", "energy_above_hull_meV_per_atom": 0, "magnetic_order": "none"}, "notes_on_the_results": {"notes": ["No mode is imaginary at the wavevectors that were calculated. Between them the interpolation dips to 6i cm⁻¹ in a few modes, which is probably its own error. Calculated directly at q = (0, 1/4, 0), where it gave 6i, the lowest mode is 13 cm⁻¹.", "The zone's boundary is listed only where a wave doubles the cell. The softest mode there has 64% of its kinetic energy on Au and 30% on Sb, and moves the atoms mostly along b. Au moves furthest.", "The spectrum has no gap wider than 6 cm⁻¹.", "The displacements are unsettled and may be far off, and the sums at 50 to 200 K are less sure than the rest, since they rest on the longest waves, which the interpolation makes too soft.", "The dispersion's lines are in the reciprocal axes of the conventional cell, and run from Γ up to the wave that doubles the primitive cell. A point with * is interpolated, which is least sure for the lowest branches, and can make a real mode imaginary. At ζ = 0 the longitudinal modes have their shift for that direction. Here the interpolation may well make the lowest modes too soft."]}, "run_times": {"this_property": ["r²SCAN+rVV10 single point, 2 runs (8 atoms): 15 s (240 k-points) and 19 s (288 k-points) on 4 vCPUs (AMD EPYC).", "r²SCAN+rVV10 single point, 42 runs: from 13 s (8 atoms, 288 k-points) to 1.9 min (64 atoms, 30 k-points) on 16 vCPUs (AMD EPYC), summing to 22 min.", "r²SCAN DFPT permittivity and Born charges with their ground state (8 atoms, 192 k-points, 1,200-point k-mesh for the density and further k-points of its own for the field's response): 89 s on 16 vCPUs (AMD EPYC).", "phonopy, phonon spectrum and thermal properties from given force constants (8 atoms): 2 s on 4 vCPUs (AMD EPYC).", "phonopy, phonon density of states from given force constants (8 atoms): 2 s on 4 vCPUs (AMD EPYC).", "phonopy, phonon dispersion from given force constants (8 atoms): 1 s on 4 vCPUs (AMD EPYC).", "Together these used 6.4 vCPU-hours."]}}